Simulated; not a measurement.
{"formula": "BAs", "space_group": "F-43m", "property": "Seebeck coefficient against doping and temperature", "of": {"carriers": "holes"}, "method": {"name": "Boltzmann equation at a constant relaxation time, on HSE06's bands with spin–orbit coupling, as our own script fitted them to its levels and r²SCAN's", "program": "The DFT code and BoltzTraP2 26.3.1", "known_error": "In our only tests with gaps over 1 eV in r²SCAN, on three oxides and TiCoSb, whose gaps reach 2.2 eV, it fell short of all 14 measured coefficients, typically by a third."}, "notes": ["BoltzTraP2 interpolated the bands from 254 k-points that symmetry leaves distinct, and misses further points near the edges by about 1 meV.", "Each mass is that of one parabolic band with as many holes and the same conductivity or Seebeck coefficient.", "While one sign of carrier conducts, the coefficient depends on how the relaxation time changes with energy, and not on its length. The second set of values has scattering in proportion to the density of states, which in doped crystals missed measurements by more, nearly always falling short, and sometimes had the wrong sign.", "Doping only moves the Fermi level in the static crystal's bands, which is crude at 10²¹ per cm³. Phonon drag and polarons are left out, and whether the crystal can be so doped or so heated isn't calculated.", "The remaining notes are on the crystal's structure and ground state.", "The gap in r²SCAN is typically 20 to 30% too narrow, by our tests."], "caution": "Some of these results are doubtful; see the notes after them.", "structure": {"cell": {"a": 4.784}, "sites": [["B", "4a", 0, 0, 0], ["As", "4c", 0.25, 0.25, 0.25]], "relaxed_in": "r²SCAN", "starting_structure": "a measured one from the Crystallography Open Database"}, "values": {"net_doping_per_cm3": [1e+18, 1e+19, 1e+20, 1e+21], "seebeck_coefficient_microvolt_per_K": {"300 K": [426, 237, 95, 32], "600 K": [540, 345, 172, 62], "900 K": [610, 413, 229, 89]}, "seebeck_coefficient_with_scattering_by_density_of_states_microvolt_per_K": {"300 K": [357, 173, 48, 19], "600 K": [462, 268, 107, 37], "900 K": [529, 333, 157, 54]}, "conductivity_over_relaxation_time_1e18_per_ohm_m_s": {"300 K": [0.087, 0.86, 7.9, 74], "600 K": [0.081, 0.8, 7.7, 74], "900 K": [0.078, 0.77, 7.6, 74]}, "undoped_seebeck_coefficient_microvolt_per_K": {"900 K": -89}, "undoped_seebeck_coefficient_with_scattering_by_density_of_states_microvolt_per_K": {"900 K": 318}, "undoped_conductivity_over_relaxation_time_1e18_per_ohm_m_s": {"900 K": 0.00022}, "undoped_carriers_of_each_sign_per_cm3": {"900 K": 1400000000000000.0}, "fermi_level_below_the_valence_band_top_eV": {"300 K": [-0.06, 0.01, 0.12, 0.42], "600 K": [-0.18, -0.06, 0.09, 0.41], "900 K": [-0.33, -0.15, 0.05, 0.4]}, "conductivity_mass_in_electron_masses": {"300 K": [0.32, 0.33, 0.36, 0.38], "600 K": [0.35, 0.35, 0.37, 0.38], "900 K": [0.36, 0.36, 0.37, 0.38]}, "seebeck_mass_in_electron_masses": {"300 K": [0.59, 0.61, 0.73, 1.1], "600 K": [0.72, 0.73, 0.81, 1.1], "900 K": [0.82, 0.83, 0.88, 1.0]}, "highest_power_factor_over_relaxation_time_1e10_W_per_m_K2_s": {"300 K": 8.3, "600 K": 30, "900 K": 59}, "doping_at_that_power_factor_per_cm3": {"300 K": 5e+20, "600 K": 6e+20, "900 K": 7e+20}, "seebeck_coefficient_at_that_power_factor_microvolt_per_K": {"300 K": 49, "600 K": 84, "900 K": 106}, "with_a_coefficient_of_at_least_100_microvolt_per_K": {"highest_power_factor_over_relaxation_time_1e10_W_per_m_K2_s": {"300 K": 7.1, "600 K": 29}, "doping_at_that_power_factor_per_cm3": {"300 K": 9e+19, "600 K": 4e+20}, "seebeck_coefficient_at_that_power_factor_microvolt_per_K": {"300 K": 102, "600 K": 101}}, "gap_of_these_bands_eV": 1.76}, "ground_state": {"method": "r²SCAN", "program": "dft", "energy_above_hull_meV_per_atom": 19, "magnetic_order": "none"}, "notes_on_the_results": {"notes": ["The bands are r²SCAN's, corrected by a fit to HSE06's own levels at 64 k-points. Near the edges the fit misses a point that is left out of it by about 1 meV, on average.", "The bands have a gap of 1.76 eV, against a gap of 1.31 eV in r²SCAN with spin–orbit coupling.", "Within 0.3 eV of their top, the valence bands have maxima at Γ (one valley, shared by 2 bands) and at Γ (one valley, 0.23 eV lower).", "The undoped values hang on the gap, and the coefficient above all on the assumption that electrons and holes have the same relaxation time. At 900 K the two sets disagree even in its sign, so the bands alone don't settle it. At 900 K they hold only for a perfect crystal, since a real one's defects can outnumber so few carriers. At 900 K the coefficient can be tens of μV/K off, since the sums count no state over 18 kT from the Fermi level. At 300 and 600 K the gap is too wide for the sums to give them.", "The highest power factor is sought among the dopings of 10¹⁷ to 10²¹ per cm³ that give the coefficient the carriers' own sign, and leave the Fermi level within 0.5 eV of the gap. At 300 and 600 K its coefficient is under 100 μV/K in size, so the carriers' own conduction of heat would leave a poor thermoelectric."]}, "run_times": {"this_property": ["r²SCAN+SOC single point with band energies, 6 runs (2 atoms, 7×7×7 k-mesh): from 3 s (bands at 19 k-points) to 7 s (bands at 109 k-points) on 4 vCPUs, summing to 27 s.", "Gaussian-process model of a hybrid's correction to the bands, 3 runs: 1 to 2 s each on 4 vCPUs (AMD EPYC), summing to 5 s.", "HSE06+SOC single point with band energies, 2 runs (2 atoms, 6×6×6 k-mesh, light settings): 75 s (bands at 20 k-points) and 1.8 min (bands at 28 k-points) on 16 vCPUs (AMD EPYC).", "BoltzTraP2, band interpolation and Boltzmann transport (2 atoms, 10 bands, 254 irreducible k-points): 38 s on 4 vCPUs (AMD EPYC).", "BoltzTraP2, band interpolation and search for valleys (2 atoms, 10 bands, 254 irreducible k-points): 51 s on 4 vCPUs (AMD EPYC).", "Together these used 57 vCPU-minutes."]}}